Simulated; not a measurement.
{"formula": "CaPtO3", "space_group": "Cmcm", "property": "the elastic constants, and the bulk, shear and Young's moduli", "method": {"name": "small strains, starting from the crystal as relaxed in r²SCAN+rVV10", "program": "our DFT code", "run_in": "r²SCAN+rVV10", "as_run": ["Our DFT code strained the relaxed crystal, in r²SCAN+rVV10."], "in_general": "The cell is strained slightly along each independent direction, its atoms are relaxed, and the elastic constants are read from the stresses, in the ground state's own method and magnetic order. The moduli are Hill's means for a dense polycrystal at 0 K. They say how a perfect crystal gives at first, and nothing of when it yields or breaks. Our DFT code, VASP or ABINIT gives the forces and stresses, and our own scripts fit the constants to them. Outside our DFT code they also relax the atoms, and they correct VASP's stress for its cutoff."}, "notes": ["Our DFT code strained the relaxed crystal, in r²SCAN+rVV10."], "values": {"bulk_modulus_in_GPa": 176, "shear_modulus_in_GPa": 83, "Young's_modulus_in_GPa": 215}, "structure": {"cell": {"a": 3.133, "b": 9.839, "c": 7.33}, "sites": [["Ca", "4c", 0, 0.2489, 0.25], ["Pt", "4a", 0, 0, 0], ["O", "4c", 0, 0.9166, 0.25], ["O", "8f", 0, 0.3714, 0.5475]], "relaxed_in": "r²SCAN+rVV10", "starting_structure": "a measured one from the Crystallography Open Database"}, "notes_on_the_results": {"notes": ["Elastic constants in GPa (atoms relaxed under strains of about 1%, x along a and y in the plane of a and b): C₁₁ = 382, C₁₂ = 108, C₁₃ = 75.2, C₂₂ = 235, C₂₃ = 137, C₃₃ = 344, C₄₄ = 75.5, C₅₅ = 52.3, C₆₆ = 99.5.", "A polycrystal, by Hill's mean: bulk modulus 176 GPa, shear modulus 82.9 GPa, Young's modulus 215 GPa, Poisson's ratio 0.30."]}, "run_times": {"this_calculation": ["Our DFT code, r²SCAN+rVV10 relaxation in a fixed cell for the elastic constants, 7 runs (10 atoms, 162 k-points): from 4 s (1 step) to 13 s (4 steps) on 16 vCPUs, summing to 53 s."]}}